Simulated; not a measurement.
{"formula": "Mg3MnNi2", "space_group": "Fd-3m", "property": "magnetocrystalline anisotropy and orbital moments", "method": {"name": "r²SCAN with spin–orbit coupling, by second variation with a local stand-in for r²SCAN's exchange–correlation kernel in the spins' response", "program": "dft", "known_error": "We haven't tested its orbital moments against measurements."}, "notes": ["These values belong to the calculated collinear order, which may well not be the real one, and another order would have others.", "Orbital moments are means over a site's atoms, within atomic spheres, in second variation, and positive where parallel to the atom's spin.", "The finest k-mesh has 125 points, with 204 empty bands and a smearing of 0.1 eV.", "The remaining notes are on the crystal's structure and ground state.", "r²SCAN can give a metal moments that are too large, or that the real one lacks, and can choose the wrong order."], "caution": "The crystal's structure or ground state is in some doubt; see the notes after the results.", "values": {"anisotropy_constant_MJ_per_m3": null, "spin_magnetisation_T": 0.51, "orbital_moments_μB": {"spins along a": {"Mn": 0.01, "Ni": 0.024}}}, "structure": {"origin_choice": 2, "cell": {"a": 11.458}, "sites": [["Mg", "48f", 0.4255, 0.125, 0.125], ["Mn", "16c", 0, 0, 0], ["Ni", "32e", 0.2048, 0.2048, 0.2048]], "relaxed_in": "r²SCAN", "starting_structure": "a calculated one from the Materials Project"}, "ground_state": {"method": "r²SCAN", "program": "dft", "energy_above_hull_meV_per_atom": 0, "magnetic_order": "ferromagnetic", "kind_of_order_is_decided_in_this_method": false}, "notes_on_the_results": {"notes": ["Spin–orbit coupling is added to the collinear state by second variation. In r²SCAN the spin moments within atomic spheres are Mg −0.04, Mn 3.41, Ni 0.45 μB.", "The crystal and its order are cubic, so to second order in the coupling no direction is favoured. The fourth-order constant that is left isn't calculated. In a metal it is usually some hundredths of a MJ/m³, but can be much more where an atom has a large orbital moment.", "The remaining notes are on the crystal's structure and ground state.", "The magnetic order is undecided, since the lowest states are too close to rank with confidence."]}, "run_times": {"this_property": ["r²SCAN single point with force-theorem magnetic anisotropy (24 atoms, 5×5×5 k-mesh, spin-polarised): 61 s on 16 vCPUs (AMD EPYC)."]}}